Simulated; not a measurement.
{"formula": "TiTa3Ru4", "space_group": "Pmmm", "property": "optical response and colour of a metal", "method": {"name": "r²SCAN", "program": "dft", "known_error": "In our tests on 21 metals, its reflectance near 633 nm missed the measured one by 4 percentage points in the median, but by 19 to 28 in copper, TiN and AuAl₂, and in an earlier test by 38 in VN."}, "notes": ["The spectrum is that of independent particles, without local fields or spin–orbit coupling. The free electrons' damping isn't calculated, but taken as 0.1 eV. The transitions between bands are smeared by 0.1 eV, and their lifetimes, which would smooth peaks and dips, are left out.", "A reflectance is a flat surface's at normal incidence, and the colour is that of its mirror reflection in daylight. They and ε are means over polarisations. The film is free-standing and has that mean ε, and the sunlight is AM1.5G. The sphere is far smaller than the wavelength, and a value for a range is a mean over photon energy. The dip is the lowest clear local minimum from 390 to 750 nm, and its place is only rough.", "These are the figures of the magnetic order that is given, and can change much with that order. The plasma energy and colour can be far off if the moments are false.", "The lowest plasmon is taken as the first energy at which ε₁ rises through zero with an ε₂ under 2, or under 5 if that zero is sharp. The strongest peak of energy loss can lie far higher. Over 8 eV ε₁ often grazes zero, so the plasmon can be many eV wide, and another zero could have counted. Its energy hasn't been tested against measurement.", "The remaining notes are on the crystal's structure and ground state.", "The magnetic orders were compared without spin–orbit coupling, which is strong on Ru, and can change which is lowest."], "caution": "The crystal's structure or ground state is in some doubt; see the notes after the results.", "values": {"unscreened_plasma_energy_of_free_electrons_eV": 4.82, "least_unscreened_plasma_energy_over_polarisations_eV": 3.94, "polarisation_of_plasmon_and_onset": "along a", "lowest_plasmon_eV": 15.97, "interband_onset_eV": null, "reflectance_percent": {"450 nm": 56, "550 nm": 51, "633 nm": 47, "650 nm": 46}, "permittivity_at_633_nm": {"ε1": 13, "ε2": 18}, "dip_in_reflectance": {"wavelength_nm": 700, "reflectance_percent": 46}, "interband_ε2": {"0.5 eV": 97, "0.75 eV": 46, "1 eV": 25, "1.25 eV": 19, "1.5 eV": 17, "2 eV": 18, "3 eV": 30, "5 eV": 16}, "colour_CIELAB": {"L*": 77, "a*": -2, "b*": -5, "C*": 5}, "sunlight_absorbed_by_an_opaque_piece_percent": 42, "daylight_through_a_10_nm_film_percent": 18, "width_of_hyperbolic_range_eV": 0.0, "absorption_of_a_small_sphere_in_water_um2_per_um3": {"400 to 700 nm": 7.6, "700 to 1350 nm": 6.3}, "mean_interband_ε2_from_800_to_2500_nm": 35}, "structure": {"cell": {"a": 3.091, "b": 4.458, "c": 8.952}, "sites": [["Ti", "1a", 0, 0, 0], ["Ta", "1c", 0, 0, 0.5], ["Ta", "2r", 0, 0.5, 0.25], ["Ru", "1f", 0.5, 0.5, 0], ["Ru", "1h", 0.5, 0.5, 0.5], ["Ru", "2s", 0.5, 0, 0.2398]], "relaxed_in": "r²SCAN", "starting_structure": "a calculated one from the Alexandria database"}, "ground_state": {"method": "r²SCAN", "program": "dft", "energy_above_hull_meV_per_atom": 69, "magnetic_order": "ferromagnetic"}, "notes_on_the_results": {"notes": ["The free electrons' plasma energy is 4.82 eV (5.3 along a, 5.1 along b and 3.9 along c). The plasmon is given for light polarised along a, where the crystal conducts best. That polarisation's ε₁ first rises through zero at 1.37 eV, but with an ε₂ of 20 that is too damped to count as a plasmon. The lowest zero that is sharp, or has little loss, is the plasmon at 15.97 eV.", "Up to 8 eV, the mean ε₂ of the transitions between bands has a local peak of 31 at 2.9 eV. For light polarised along a, the ε₂ of the transitions between bands is already over 1 at 0.3 eV, the lowest energy that is looked at, so no onset is given. A clear window, in which it stays under 1 just above the plasmon, is looked for only where the plasmon lies under 5 eV.", "At 633 nm, depending on the polarisation, it reflects 50% along a, 45% along b and 46% along c, a contrast of 5 points.", "Between 0.5 and 5 eV, a small sphere of it in water absorbs with its most prominent peak at 1.52 eV, where its cross-section for each volume is 8.3 μm² per μm³ and ε is 1.5 + 17i for the polarisation that absorbs most. By 5 eV that cross-section has risen further, to 33. The sphere's plasmon needs ε₁ near −3.5 and a small ε₂.", "From 3.03 eV to 3.35 eV, ε₁ is negative for one polarisation and positive for another, and that is the widest of several such stretches. But to count as hyperbolic it has to be larger in size than ε₂ in both, and no such range is 0.05 eV wide. Within that stretch it comes nearest at 3.25 eV, where ε is −1.3 + 24i along a, −0.35 + 26i along b and 1.7 + 28i along c.", "The remaining notes are on the crystal's structure and ground state.", "DFT often gives a metal weak moments that the real one lacks, so this one's may not be real."]}, "run_times": {"this_property": ["r²SCAN single point with independent-particle optics (8 atoms, 704 k-points, 352-point k-mesh for the optics, 140 bands, k·p interpolation between the k-points, spin-polarised): 80 s on 16 vCPUs (AMD EPYC)."]}}